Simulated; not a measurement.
{"formula": "NaAg2BiO4", "space_group": "P4/nmm", "property": "Bader charges", "method": {"name": "r²SCAN, with Bader's analysis of the density", "program": "our DFT code", "known_error": "In our tests on over 100 crystals, our DFT code's and VASP's mean charges of an element differed by 0.01 e in the median, and by about 0.3 e at most, in perchlorates, where our DFT code's match a calculation with all the electrons."}, "notes": ["A Bader charge is not an oxidation state: in a salt it's usually smaller, and in an alloy it also counts how the atoms share the space.", "Our own script averages the atoms' charges, and gives any maximum of the density on a bond between two like atoms of a non-metal or metalloid to those atoms.", "Electrons between the atoms, as in an electride, count as an atom's unless the density has a maximum there.", "The values leave out spin–orbit coupling.", "The remaining notes are on the crystal's structure and ground state.", "r²SCAN puts Cu's and Ag's filled d levels too high, so such a compound's gap is typically 0.8 to 1.5 eV too narrow, and can close."], "structure": {"origin_choice": 2, "cell": {"a": 7.879, "c": 3.965}, "sites": [["Na", "2a", 0.75, 0.25, 0], ["Ag", "4e", 0, 0, 0.5], ["Bi", "2c", 0.25, 0.25, 0.0359], ["O", "8i", 0.25, 0.0047, 0.3015]], "relaxed_in": "r²SCAN", "starting_structure": "a calculated one, made by putting other elements into a structure from the Materials Project or the Crystallography Open Database and relaxing it with the learned potential PET-OMat"}, "values": {"mean_charges_e": {"Na": 0.88, "Ag": 0.88, "Bi": 1.75, "O": -1.1}, "mean_basin_volumes_Å3": {"Na": 8.9, "Ag": 18.1, "Bi": 20.4, "O": 14.4}}, "ground_state": {"method": "r²SCAN", "program": "our DFT code", "energy_above_hull_meV_per_atom": 46, "magnetic_order": "none"}, "run_times": {"this_property": ["Our DFT code, r²SCAN single point with Bader charges (16 atoms, 350 k-points): 38 s on 4 vCPUs (Intel Xeon)."]}}